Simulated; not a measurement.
{"formula": "HgInCl", "space_group": "I4/mmm", "property": "relaxed structure and formation energy", "method": {"name": "r²SCAN+rVV10", "program": "our DFT code"}, "notes": ["The values with spin–orbit coupling rest on a further run, with no atom moved. All the others leave it out. In our tests on six compounds, our DFT code and VASP differed by 0.01 eV per atom on average in the coupling's effect on the formation energy.", "The hull is built from a list of measured and predicted phases of these elements, in the same method. Most of those were relaxed by a learned potential and then loosely by DFT, which in a few left the potential's cell as it was.", "The states at the Fermi level are averaged over about 0.1 eV.", "The formation energy is relative to solid Hg, fcc In and Cl₂ molecules.", "Our list of phases has no other structure of this formula, so none was compared."], "structure": {"cell": {"a": 4.298, "c": 17.833}, "sites": [["Hg", "4c", 0, 0.5, 0], ["In", "4e", 0, 0, 0.1526], ["Cl", "4e", 0, 0, 0.3112]], "relaxed_in": "r²SCAN+rVV10", "before_relaxation": {"source": "a calculated one from the Alexandria database", "space_group": "C2/m", "cell": {"a": 6.353, "b": 6.354, "c": 9.549, "beta": 108.79}, "sites": [["Hg", "4e", 0.25, 0.25, 0], ["In", "4i", 0.1629, 0, 0.3131], ["Cl", "4i", 0.313, 0, 0.6287]]}}, "values": {"formation_energy_eV_per_atom": -0.646, "energy_above_hull_meV_per_atom": 33, "cohesive_energy_eV_per_atom": 2.21, "band_gap_eV": 0.0, "states_at_fermi_level_per_eV_per_atom": 0.07, "unenhanced_sommerfeld_coefficient_mJ_per_K2_per_mol_of_atoms": 0.16, "density_g_per_cm3": 7.07, "volume_Å3_per_atom": 27.46, "magnetic_order": "none", "formation_energy_with_spin_orbit_eV_per_atom": -0.632, "band_gap_with_spin_orbit_eV": 0.0, "states_at_fermi_level_with_spin_orbit_per_eV_per_atom": 0.07, "dimensions_of_bonding": 3, "is_polar": false, "nearest_neighbours_Å": {"In–Cl": 2.83, "Hg–Hg": 3.04}, "neighbours": {"Hg": "4 Hg at 3.04 Å and 4 In at 3.47 Å", "In": "5 Cl (1 at 2.83 and 4 at 3.11 Å) and 4 Hg at 3.47 Å", "Cl": "5 In (1 at 2.83 and 4 at 3.11 Å) [ClIn₅ square pyramid]"}, "lowest_mixture_of_other_formulas": [{"formula": "In7Cl9", "space_group": "Pa-3", "share_of_atoms": 0.593, "formation_energy_eV_per_atom": -1.137, "structure_is_from": "the Materials Project"}, {"formula": "Hg15In", "space_group": "P4/mmm", "share_of_atoms": 0.296, "formation_energy_eV_per_atom": -0.006, "structure_is_by_analogy": true}, {"formula": "HgIn", "space_group": "R-3m", "share_of_atoms": 0.111, "formation_energy_eV_per_atom": -0.027, "structure_is_from": "the Materials Project"}], "energy_above_that_mixture_meV_per_atom": 33}, "notes_on_the_results": {"notes": ["DFT reaches this structure both by itself and after a learned potential has taken the relaxation's first steps. No distortion of lower symmetry was looked for, except any that an order of spins or orbitals brings, so the crystal may be unstable against one.", "The crystal's relaxation began in space group C2/m with 6 atoms in the primitive cell, and ended within 0.03 Å of the higher symmetry of space group I4/mmm.", "Through its 5 Cl, In shares edges with 8 In, and corners with 4 In (In–Cl–In 156°). That count leaves out Hg.", "The relaxed crystal is itself among the listed phases, one from Alexandria.", "No lower state came from starting with parallel spins.", "Its electrons could fill whole bands, but these overlap the next by at least 1.76 eV."], "on_the_method": {"known_error": "On compounds with a large volume per atom in our tests, it missed measured formation enthalpies by 0.06 eV per atom and volumes by 1.7% on average. Its competing phases and elements may have used any of our builds. Put on one zero, their energies agreed within 0.13 meV per atom in nine of ten, but about one magnetic run in fifty ended in another state."}}, "run_times": {"relaxation_and_ground_state": ["The learned potential PET-MAD, first guess at the structure, which DFT may not use (6 atoms): 16 s on 4 vCPUs (Intel Xeon).", "Our DFT code, r²SCAN+rVV10 single point, 5 runs (6 atoms): from 6 s (48 k-points, spin-polarised) to 19 s (192 k-points, spin-polarised, light settings) on 4 vCPUs, summing to 59 s.", "Our DFT code, r²SCAN+rVV10 relaxation, 3 runs (6 atoms): from 9 s (120 k-points, 4 steps) to 41 s (576 k-points, 13 steps) on 16 vCPUs (AMD EPYC), summing to 62 s.", "Our DFT code, r²SCAN+rVV10 relaxation (6 atoms, 72 k-points, 5 steps): 17 s on 4 vCPUs (AMD EPYC).", "Our DFT code, r²SCAN+rVV10 single point with band energies (6 atoms, 243 k-points, bands at 375 k-points): 14 s on 16 vCPUs (AMD EPYC).", "Our DFT code, r²SCAN+rVV10 single point with density of states (6 atoms, 147 k-points, 1,176-point k-mesh for the density of states): 8 s on 16 vCPUs (AMD EPYC).", "Our DFT code, r²SCAN+rVV10+SOC single point with density of states (6 atoms, 147 k-points, 1,176-point k-mesh for the density of states): 20 s on 16 vCPUs (AMD EPYC).", "Together these used 34 vCPU-minutes."]}}